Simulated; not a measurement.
{"formula": "Sr2Sn3Ge", "space_group": "Pmm2", "property": "optical response and colour of a metal", "method": {"name": "r²SCAN", "program": "dft", "known_error": "In our tests on 21 metals, its reflectance near 633 nm missed the measured one by 4 percentage points in the median, but by 19 to 28 in copper, TiN and AuAl₂, and in an earlier test by 38 in VN."}, "notes": ["The spectrum is that of independent particles, without local fields or spin–orbit coupling. The free electrons' damping isn't calculated, but taken as 0.1 eV. The transitions between bands are smeared by 0.1 eV, and their lifetimes, which would smooth peaks and dips, are left out.", "A reflectance is a flat surface's at normal incidence, and the colour is that of its mirror reflection in daylight. They and ε are means over polarisations. The film is free-standing and has that mean ε, and the sunlight is AM1.5G. The sphere is far smaller than the wavelength, and a value for a range is a mean over photon energy. The dip is the lowest clear local minimum from 390 to 750 nm, and its place is only rough.", "The lowest plasmon is taken as the first energy at which ε₁ rises through zero with an ε₂ under 2, or under 5 if that zero is sharp. The strongest peak of energy loss can lie far higher. Over 8 eV ε₁ often grazes zero, so the plasmon can be many eV wide, and another zero could have counted. Its energy hasn't been tested against measurement."], "structure": {"cell": {"a": 4.43, "b": 4.637, "c": 9.209}, "sites": [["Sr", "1a", 0, 0, 0], ["Sr", "1c", 0.5, 0, 0.4724], ["Sn", "1b", 0, 0.5, 0.3081], ["Sn", "1b", 0, 0.5, 0.6396], ["Sn", "1d", 0.5, 0.5, 0.8318], ["Ge", "1d", 0.5, 0.5, 0.1358]], "relaxed_in": "r²SCAN", "starting_structure": "a calculated one from the Alexandria database"}, "values": {"unscreened_plasma_energy_of_free_electrons_eV": 4.62, "least_unscreened_plasma_energy_over_polarisations_eV": 3.85, "polarisation_of_plasmon_and_onset": "along c", "lowest_plasmon_eV": 11.57, "interband_onset_eV": null, "reflectance_percent": {"450 nm": 48, "550 nm": 46, "633 nm": 40, "650 nm": 40}, "permittivity_at_633_nm": {"ε1": 2.2, "ε2": 14}, "dip_in_reflectance": {"wavelength_nm": 680, "reflectance_percent": 39}, "interband_ε2": {"0.5 eV": 18, "0.75 eV": 41, "1 eV": 22, "1.25 eV": 16, "1.5 eV": 12, "2 eV": 14, "3 eV": 10, "5 eV": 5.6}, "colour_CIELAB": {"L*": 73, "a*": -4, "b*": -4, "C*": 6}, "sunlight_absorbed_by_an_opaque_piece_percent": 47, "daylight_through_a_10_nm_film_percent": 29, "width_of_hyperbolic_range_eV": 0.61, "absorption_of_a_small_sphere_in_water_um2_per_um3": {"400 to 700 nm": 12, "700 to 1350 nm": 12}, "mean_interband_ε2_from_800_to_2500_nm": 22}, "ground_state": {"method": "r²SCAN", "program": "dft", "energy_above_hull_meV_per_atom": 113, "magnetic_order": "none"}, "notes_on_the_results": {"notes": ["The free electrons' plasma energy is 4.62 eV (4.3 along a, 3.9 along b and 5.6 along c). The plasmon is given for light polarised along c, where the crystal conducts best. With the transitions between bands, the lowest plasmon lies at 11.57 eV, where that polarisation's ε₁ rises through zero and ε₂, with the free electrons' part, is 0.22.", "Up to 8 eV, the mean ε₂ of the transitions between bands has local peaks of 41 at 0.8 eV and 16 at 2.2 eV. For light polarised along c, the ε₂ of the transitions between bands is already over 1 at 0.3 eV, the lowest energy that is looked at, so no onset is given. A clear window, in which it stays under 1 just above the plasmon, is looked for only where the plasmon lies under 5 eV.", "At 633 nm, by axis, ε is 10 + 15i along a, 2.8 + 2.7i along b and −6.3 + 25i along c. Depending on the polarisation, it reflects 43% along a, 14% along b and 62% along c, a contrast of 48 points.", "Between 0.5 and 5 eV, a small sphere of it in water absorbs with its most prominent peak at 1.44 eV, where its cross-section for each volume is 18 μm² per μm³ and ε is −2.5 + 3.6i for the polarisation that absorbs most. By 5 eV that cross-section has risen further, to 93. The sphere's plasmon needs ε₁ near −3.5 and a small ε₂.", "From 2.72 eV to 3.33 eV the crystal is hyperbolic: ε₁ is negative for one polarisation and positive for another, and in both larger in size than ε₂. The loss matters least at 2.86 eV, where ε is 2.0 + 17i along a, 4.9 + 3.9i along b and −12 + 9.3i along c. Its lower end is set by the positive ε₁, and just beyond it ε is 4.1 + 4.2i along b. Its upper end is set by the positive ε₁, and just beyond it ε is 6.7 + 6.7i along b."]}, "run_times": {"this_property": ["r²SCAN single point with independent-particle optics (6 atoms, 320 k-points, 160-point k-mesh for the optics, 102 bands, k·p interpolation between the k-points): 2.4 min on 4 vCPUs (Intel Xeon)."]}}